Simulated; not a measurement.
{"formula": "Ag2ZnGeS4", "space_group": "I-4", "property": "point defect", "of": {"defect": "N on S's site"}, "method": {"name": "r²SCAN supercell at one k-point, searched from several starting structures in PBEsol, corrected for its size, and set against HSE06's band edges", "program": "VASP 6.6.1, with our DFT code for the band edges and the permittivity, and pydefect 0.10.1 for the correction", "known_error": "Twenty-four acceptors' levels were 0.26 eV from measured ones on average, and mostly too deep; formation energies were 0.5 eV off for Schottky and Frenkel pairs, nearly all in halides, and a like calculation of neutral oxygen vacancies was 0.8 eV off."}, "notes": ["Charges from +3 to −1 were calculated, in a supercell of 48 atoms whose images lie 10.5 Å apart. There, at one mean-value k-point, away from Γ, VASP relaxed 16 defect structures with PBEsol, and then, with r²SCAN, the best at each charge that the defect held. A relaxation stops, often at its first step in the second functional, once it is predicted to gain under 4 meV more in the first or 8 meV in the second, and that gain is counted. One that runs out of steps may have up to 50 meV left. The size correction (after Kumagai and Oba) uses a static permittivity of 9.1 to 9.2 by axis.", "N₂ is taken as no richer than at 1000 K and 1 bar, and all else is at 0 K.", "Only the nearest neighbours are listed, so longer bonds may be left out.", "The remaining notes are on the crystal's structure and ground state.", "r²SCAN puts Cu's and Ag's filled d levels too high, so such a compound's gap is typically 0.6 to 1.1 eV too narrow, and can close."], "caution": "Some of these results are doubtful; see the notes after them.", "values": {"host_band_gap_eV": 2.16, "stable_charges": [0, -1], "transition_levels": [{"charges": "0/-1", "above_valence_band_eV": 0.75, "below_conduction_band_eV": 1.4}], "formation_energy_with_fermi_level_at_valence_band_top_eV": {"+2": 3.52, "+1": 3.71, "0": 3.09, "-1": 3.85}, "formation_energy_with_fermi_level_in_mid_gap_eV": 2.77, "growth_for_these_energies": {"favours_the_defect": "most", "chemical_potentials_from_elements_at_0_K_eV": {"N": -1.03, "S": -0.64}, "in_equilibrium_with": ["elemental Ag", "elemental Ge", "N₂ gas at 1000 K and 1 bar", "solid ZnS from the Materials Project"]}, "unpaired_electrons": {"0": 1, "-1": 0}, "capture_of_a_carrier": {"charge_before": 0, "captures": "electron", "zero_phonon_line_eV": 1.4, "relaxation_energy_eV": 0.18, "mean_phonon_energy_meV": 42, "huang_rhys_factor": 4.4, "classical_barrier_to_nonradiative_capture_eV": 2.04, "emission_peak_if_radiative_eV": 1.22, "emission_width_at_300_K_eV": 0.25}}, "structure": {"cell": {"a": 5.743, "c": 10.414}, "sites": [["Ag", "2a", 0, 0, 0], ["Ag", "2c", 0, 0.5, 0.25], ["Zn", "2b", 0, 0, 0.5], ["Ge", "2d", 0, 0.5, 0.75], ["S", "8g", 0.2101, 0.2598, 0.6275]], "relaxed_in": "r²SCAN", "starting_structure": "a calculated one from the Materials Project"}, "ground_state": {"method": "r²SCAN", "program": "our DFT code", "energy_above_hull_meV_per_atom": 0, "magnetic_order": "none"}, "notes_on_the_results": {"notes": ["Aligned by the mean electrostatic potential, HSE06's valence-band top lies 0.48 eV below r²SCAN's, and its conduction-band bottom 0.22 eV above r²SCAN's, whose gap is 1.45 eV with the supercell's settings. Unless it is said below, a deep level stays put while those edges move, so its depth changes by that edge's shift.", "No positive state was found to be stable in the gap (though the crossing (+2/0) lies only 0.21 eV inside the valence band).", "At a charge of −1, it has 1 Ge at 1.80 Å, 1 Zn at 1.93 Å and 2 Ag at 2.23 to 2.27 Å, where S had 1 Ge at 2.23 Å, 1 Zn at 2.33 Å and 2 Ag at 2.54 to 2.57 Å. At a charge of 0, with one unpaired electron and 50% of the atoms' spin on one N and one Ag, it has 1 Ge at 1.85 Å, 1 Zn at 1.97 Å and 2 Ag at 2.21 to 2.25 Å, where S had 1 Ge at 2.23 Å, 1 Zn at 2.33 Å and 2 Ag at 2.54 to 2.57 Å.", "At a charge of +1 it or the atoms near it can rearrange, but the best such structure that was found misses being stable by 0.62 eV where it comes nearest: it has 1 S at 1.87 Å, 1 Ge at 1.88 Å, 1 Zn at 2.02 Å and 1 Ag at 2.38 Å, where S had 1 Ge at 2.23 Å, 1 Zn at 2.33 Å and 2 Ag at 2.54 to 2.57 Å (of which 1 Ag is now 3.79 Å away), and lies 0.9 Å off the site, and one S atom has moved 1.0 Å towards the defect's site.", "At a charge of 0 the defect can capture an electron from the conduction-band bottom, which frees 1.40 eV. The atoms then move, by 2.2 amu^½ Å in mass-weighted distance, and give 0.18 eV to phonons, so the emission peaks at 1.22 eV. Of that relaxation, 0.09 eV is the correction for the cell's size, mostly for the ions' polarisation beyond it. The motion and its forces are only those within the cell. By the forces that set off that motion, the phonons' mean energy is 42 meV, and so the Huang–Rhys factor is 4.4. That makes the band 0.21 eV wide at half its height in the cold, and 0.25 eV at 300 K. The two states' parabolas cross 2.0 eV up, which is the classical barrier to capture without light. Any error in HSE06's gap passes into these energies. Stiff modes rule the phonons' mean energy, so the Huang–Rhys factor is a lower bound. In our tests in GaN, this method's emission peaks were 0.15 to 0.9 eV too low.", "With the Fermi level at the valence-band top, the formation energy is 4.72 eV at a charge of +3. By these runs that charge is never stable, and in a larger cell the defect may not keep it."]}, "run_times": {"this_property": ["Our DFT code, r²SCAN single point (8 atoms, 4×4×4 k-mesh): 9 s on 4 vCPUs (Intel Xeon Platinum 8375C).", "Our DFT code, HSE06 single point with band energies (8 atoms, 5×5×5 k-mesh, bands at 2 k-points): 73 s on 16 vCPUs (AMD EPYC).", "Our DFT code, r²SCAN single point with band energies (8 atoms, 5×5×5 k-mesh, bands at 4 k-points): 8 s on 4 vCPUs (AMD EPYC).", "Our DFT code, r²SCAN DFPT Γ-point phonons, permittivity and Born charges with their ground state (8 atoms, 128 k-points, further k-points of its own for the field's response): 2.9 min on 4 vCPUs (Intel Xeon Platinum 8375C).", "pydefect, finite-size charge corrections, 25 runs: 1 to 3 s each on 4 vCPUs, summing to 51 s.", "Its runs, timed or not, include those on the perfect crystal, and any on an element, but not those behind its hull of competing phases."]}}